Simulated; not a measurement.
{"formula": "Zn4Be3Si3O12S", "space_group": "P-43n", "property": "large polarons", "method": {"name": "r²SCAN, by Fröhlich's model and Feynman's solution of it, from the band masses, the Born charges and the vibrations at Γ", "program": "dft", "known_error": "In our tests on six simple semiconductors and halides, the electrons' coupling lay within 20% of the value that follows from measurements in five (listed by Devreese, arXiv:cond-mat/0004497) and was half of it in CuCl (whose measured phonon we took from memory), and holes, edges of d or f bands and compounds of Pb, Bi or Po weren't tested."}, "notes": ["Masses are in electron masses, at the polar phonons' energy from each band edge, and α is the Fröhlich coupling. The model leaves out short-range forces, which can trap a carrier whatever its α.", "The remaining notes are on the crystal's structure and ground state.", "The gap in r²SCAN is typically 20 to 30% too narrow, by our tests."], "values": {"electron_frohlich_coupling": 1.62, "electron_polaron_binding_meV": 121, "electron_polaron_mass_m_e": 0.6, "hole_frohlich_coupling": null, "hole_polaron_binding_meV": null, "hole_polaron_mass_m_e": null, "mean_longitudinal_polar_phonon_meV": 73}, "structure": {"cell": {"a": 8.102}, "sites": [["Zn", "8e", 0.1657, 0.1657, 0.1657], ["Be", "6c", 0.25, 0.5, 0], ["Si", "6d", 0.25, 0, 0.5], ["O", "24i", 0.0941, 0.3622, 0.6378], ["S", "2a", 0, 0, 0]], "relaxed_in": "r²SCAN", "starting_structure": "a calculated one from the Materials Project"}, "ground_state": {"method": "r²SCAN", "program": "dft", "energy_above_hull_meV_per_atom": 0, "magnetic_order": "none"}, "notes_on_the_results": {"notes": ["ε∞ is 3.07 and ε₀ is 6.39, and 1/ε∞ − 1/ε₀, as a mean over directions, is 0.169. The longitudinal polar modes that screen most lie between 24 and 128 meV. One mean stands for them only roughly.", "Electrons, at Γ: the conductivity mass is 0.44, and α uses ⟨√m⟩² = 0.44. Summed over the polar modes, α is 1.62, and with a mean phonon of 73 meV the length √(ħ/2mω) is 10.9 Å. The polaron is bound by 121 meV, and its mass is 0.60.", "Holes, at M: their bands are flat in some direction, so they have no mass, and the model doesn't apply."]}, "run_times": {"this_property": ["r²SCAN DFPT Γ-point phonons, permittivity and Born charges with their ground state (46 atoms, 3×3×3 k-mesh, further k-points of its own for the field's response): 85 s on 16 vCPUs (AMD EPYC).", "r²SCAN single point with band energies, 2 runs (46 atoms, 3×3×3 k-mesh, bands at 49 k-points): 26 to 32 s each on 16 vCPUs (AMD EPYC).", "r²SCAN single point with band energies, 2 runs (46 atoms, 3×3×3 k-mesh, bands at 3 k-points): 16 to 18 s each on 4 vCPUs (AMD EPYC).", "Together these used 40 vCPU-minutes."]}}